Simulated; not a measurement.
{"formula": "SrCa2GaN", "space_group": "P4/mmm", "property": "plasma frequency and Fermi velocity", "method": {"name": "r²SCAN+rVV10", "program": "The DFT code and BoltzTraP2 26.3.1", "known_error": "In our tests on 28 metals, its plasma frequencies missed the measured ones by 13% in the median and were mostly too high, most of all in the magnets Fe and FeSn, at 1.7 and 2.6 times the measured."}, "notes": ["BoltzTraP2 interpolated the bands from 385 irreducible k-points. The sums over the Fermi surface are at 300 K, without spin–orbit coupling, averaged over magnetic domains. The plasma frequency is Drude's, unscreened. All electrons are taken to have one mean free path λ, which isn't calculated. Correlations that make electrons heavier are left out.", "These are the figures of the magnetic order that is given, and can change much with that order.", "The remaining notes are on the crystal's structure and ground state.", "r²SCAN+rVV10 can give a metal moments that are too large, or that the real one lacks, and can choose the wrong order."], "structure": {"cell": {"a": 4.818, "c": 5.26}, "sites": [["Sr", "1a", 0, 0, 0], ["Ca", "2e", 0, 0.5, 0.5], ["Ga", "1c", 0.5, 0.5, 0], ["N", "1b", 0, 0, 0.5]], "relaxed_in": "r²SCAN+rVV10", "starting_structure": "a calculated one from the Alexandria database"}, "values": {"plasma_frequency_eV": 2.34, "rms_fermi_velocity_1e5_m_per_s": 3.48, "resistivity_times_mean_free_path_1e-16_ohm_m2": 32.9, "lowest_plasma_frequency_eV": 2.32, "highest_plasma_frequency_eV": 2.39, "resistivity_times_mean_free_path_along_best_axis_1e-16_ohm_m2": 32.9, "resistivity_times_mean_free_path_along_worst_axis_1e-16_ohm_m2": 32.9}, "ground_state": {"method": "r²SCAN+rVV10", "program": "dft", "energy_above_hull_meV_per_atom": 92, "magnetic_order": "antiferromagnetic"}, "notes_on_the_results": {"notes": ["The plasma frequency is 2.32 eV in the ab plane and 2.39 along c, with a root mean square of 2.34. On their own k-mesh, these sums have 0.42 states per eV and atom at the Fermi level."]}, "run_times": {"this_property": ["r²SCAN+rVV10 single point with band energies, 5 runs (10 atoms, 360 k-points, spin-polarised): from 19 s (bands at 150 k-points) to 27 s (bands at 320 k-points) on 16 vCPUs (AMD EPYC), summing to 1.9 min.", "BoltzTraP2, band interpolation and Boltzmann transport, 3 runs (10 atoms, 10 bands): from 4 s (150 irreducible k-points) to 6 s (69 irreducible k-points) on 4 vCPUs, summing to 15 s.", "Together these used 32 vCPU-minutes."]}}